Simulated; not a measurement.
{"material": "amorphous Si₈₈N₁₂ at 2.424 g/cm³", "nominal_atomic_percent": {"N": 12.0, "Si": 88.0}, "how_its_cells_were_made": "Learned potentials (NEPs) cooled 6 melts of about 100 atoms (starting temperature 2500 to 3200 K) at 20 to 330 K/ps, at the stated density. Of several coolings of each, the amorphous one of lowest energy was annealed by the learned potential PET-MAD. The amorphous ones were 5 from NEP89 and 1 from the NEP fitted to PBEsol. VASP, in r²SCAN+rVV10 without spin, then relaxed each glass's atoms at 0 K. Springs hindered gas molecules from forming while it was hot. The density is an input. So fast a quench leaves far more dangling bonds than a real film has, and the composition may really crystallise or unmix.", "cell": "Number 1 of 6. One cell's values scatter about the glass's.", "atoms_in_the_cell": {"N": 12, "Si": 88}, "structure": {"method": "A learned potential's quench, last relaxed in r²SCAN+rVV10 by our DFT code.", "cubic_cell_side_angstrom": 12.183, "positions_angstrom": {"N": [[1.2, 5.15, 3.57], [8.32, 11.14, 8.66], [3.31, 3.61, 2.46], [11.21, 7.68, 7.21], [8.51, 8.67, 7.56], [10.39, 9.28, 9.41], [5.39, 8.52, 12.06], [8.21, 0.98, 7.3], [0.96, 8.85, 8.93], [11.69, 6.73, 9.87], [7.65, 8.96, 10.34], [0.69, 2.35, 3.18]], "Si": [[10.26, 3.76, 1.27], [4.33, 5.88, 6.31], [2.6, 10.97, 6.47], [6.41, 10.42, 5.96], [1.9, 8.02, 11.88], [5.59, 3.71, 8.74], [8.3, 3.38, 12.12], [9.16, 0.13, 3.32], [2.82, 2.92, 5.73], [5.95, 11.57, 0.43], [2.68, 0.65, 5.07], [3.47, 5.03, 1.34], [11.21, 10.66, 10.14], [4.81, 2.69, 2.73], [8.92, 5.53, 8.63], [11.69, 0.23, 8.58], [0.63, 6.22, 11.15], [11.6, 8.12, 8.84], [3.32, 4.01, 9.36], [9.03, 2.05, 6.27], [6.28, 3.44, 4.38], [10.0, 11.58, 11.92], [11.01, 0.06, 1.75], [6.73, 5.6, 9.33], [4.69, 10.36, 9.5], [1.11, 8.13, 1.85], [8.24, 2.13, 4.1], [4.16, 0.52, 3.29], [7.84, 9.12, 2.07], [12.0, 2.19, 1.63], [6.24, 9.72, 11.1], [11.25, 1.08, 6.26], [2.26, 6.4, 2.89], [10.01, 11.37, 5.4], [6.0, 1.52, 9.39], [11.64, 3.07, 7.89], [5.78, 8.12, 1.54], [10.08, 5.04, 5.04], [0.55, 0.99, 4.34], [11.01, 5.78, 0.43], [2.5, 5.62, 7.83], [6.06, 2.99, 0.74], [11.1, 9.58, 4.44], [5.78, 5.76, 1.38], [1.09, 2.38, 11.8], [7.29, 11.31, 2.36], [7.14, 8.28, 6.51], [4.93, 1.2, 7.35], [1.92, 3.56, 3.53], [0.3, 11.09, 3.21], [9.35, 1.58, 10.81], [8.53, 7.71, 11.28], [8.69, 9.51, 9.05], [5.17, 1.37, 11.53], [11.59, 2.08, 10.06], [2.22, 7.93, 8.14], [10.97, 7.77, 1.7], [4.16, 7.4, 11.45], [4.73, 11.07, 7.33], [2.31, 10.04, 2.44], [8.11, 0.67, 9.03], [2.22, 4.44, 11.44], [1.03, 4.29, 6.68], [2.11, 8.72, 5.98], [7.27, 5.64, 11.66], [2.73, 11.4, 10.19], [5.66, 7.07, 7.83], [9.69, 4.03, 7.12], [9.46, 8.24, 3.48], [9.1, 4.07, 3.21], [8.26, 11.45, 6.92], [3.61, 11.6, 1.29], [1.16, 9.72, 10.47], [0.15, 5.62, 4.92], [2.88, 0.85, 11.8], [4.18, 8.13, 9.24], [3.55, 7.41, 4.65], [2.85, 2.05, 8.04], [1.75, 0.03, 8.26], [9.54, 9.25, 0.51], [10.13, 6.2, 10.46], [9.51, 7.3, 7.15], [5.05, 3.55, 6.34], [4.4, 9.1, 3.25], [8.44, 6.81, 5.02], [5.62, 11.02, 3.91], [7.16, 5.4, 3.39], [12.15, 7.9, 5.73]]}}, "density": {"method": "It's an input.", "g_per_cm3": 2.42}, "pressure": {"method": "The static pressure at that density, in r²SCAN+rVV10 by our DFT code.", "known_error": "It was within 1.5 GPa of VASP's in 19 films. It depends on the quench, and isn't a prediction of a deposited film's stress.", "gpa": 1.0}, "thermal_conductivity": {"method": "Calculated by the harmonic theory of Allen and Feldman, in r²SCAN+rVV10 without spin, by our plane-wave PAW DFT code. That relaxed the cell's atoms again at its volume, to 0.003 eV/Å, and found its force constants by perturbation theory, at 500 eV and the k-point (¼, ¼, ¼). They were interpolated to 4×4×4 wavevectors. The long-ranged forces of the Born charges are left out in this cell, where the filled and empty levels at that k-point, which may be a defect's, lie within 0.5 eV, and the levels there are smeared by 0.05 eV. A mode's diffusivity sums its couplings to the others by the heat flux, and we gave that sum's delta function a Gaussian's standard deviation of 1.2 meV, which is four spacings of the lower half of the modes. The modes have Bose–Einstein statistics, and the structure is frozen at every temperature. Anharmonicity, the long free paths of sound waves, any electrons' heat and a film's interfaces are left out.", "known_error": "It failed its check, and can read far too low. For 17 films of silicon nitride, silicon and carbon at room temperature, it gave a median 0.7 of the measured value, and 0.4 to 1.0 for eight in ten. It told them apart no better than one constant does. Hydrogenated silicon came out at a third of the measured value, and a bulk diamond-like carbon at under a tenth. Three carbon films read 0.8 to 1.5 at room temperature, and 0.4 to 0.9 at 100 K.", "cautions": ["Some of these results are doubtful; see the notes after them."], "at_300_k_w_per_m_k": 0.786, "along_x_y_and_z_at_300_k_w_per_m_k": [0.809, 0.754, 0.794], "by_temperature_w_per_m_k": {"100 K": 0.451, "150 K": 0.606, "200 K": 0.697, "250 K": 0.751, "300 K": 0.786, "400 K": 0.824, "500 K": 0.844, "600 K": 0.855}, "notes_on_the_results": {"cautions": ["In this cell, halving or doubling the Gaussian changes the value at 100 K by 16%."]}}, "run_times": ["r²SCAN+rVV10 relaxation, perturbation theory and Allen–Feldman sums in our DFT code (100 atoms): 585 s on 16 vCPUs (AMD EPYC)."]}